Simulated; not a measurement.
{"step": "H2O* → OH* + H*", "covered_by": "N(CH3)2*, 5 in the cell, or 4.5 a nm²", "face": "Mo(110)", "about": "Part of a network of reactions for the thermal atomic layer deposition of Mo on itself. The slab was cut from the crystal at rev-vdW-DF2's lattice (a = 3.149 Å), and is 6.7 Å thick, with its lowest 50% of atoms held. In rev-vdW-DF2's tests of this slab with Cl, CO and an adatom, a finer k-mesh than the energies' moved an energy of adsorption by up to 0.03 eV (1.5%), a wider cell (where the site was the same) by 0.02 eV (0.8%), and more held layers by 0.02 eV (0.9%), where the percentages are of those energies' mean size. ", "method": "Plane-wave PAW DFT in our DFT code. rev-vdW-DF2 made the structures and vibrations, from starts that learned potentials proposed, and r²SCAN+rVV10, optB88-vdW and RPBE are single points on those structures. optB88-vdW is close kin to rev-vdW-DF2, so their agreement shows little. RPBE has no dispersion, so it binds large fragments too weakly, to the slab and to each other. A star marks what is adsorbed. Energies are electronic, with no zero-point energy unless they say so. PET-MAD ran with D3 dispersion. The slab is Mo64, with its lowest 32 atoms held, in a cell of 1.12 nm² by 22.5 Å, with a dipole correction. Its k-mesh is 2×2 shifted for structures and 3×3 for energies, which are extrapolated from a Gaussian smearing of 0.2 eV. Each energy had a search for lower electronic states. rev-vdW-DF2's also tested for a magnet, and the other methods have spin only where it found one. In a bond or a structure the slab's atoms are marked (s) and the layer's (l), and z is from the slab's highest atom under the layer alone. Atoms count as bonded within 1.22 times the sum of their covalent radii plus 0.1 Å, and hollows of different stacking aren't told apart. Wavenumbers are with the slab held still, so by the reduced mass the stretch of a bond to one of its atoms is too low, by up to about half where that atom is much the lighter. The layer is held still too, so the stretch of a heavy atom's bond to one of its light atoms can be several times too low. The layer's copies are spectators, and whatever the equation names is added to them. Every structure has that same count, which stay whole on the slab but are arranged anew, and its energy is taken against the layer alone, as its own search arranged it, which needn't be the lowest way. What is added can squeeze the spectators into the rest of a small cell, which can cost more than on a wide face at this coverage. Only a metal atom that is added, bare or in a complex, may bond to spectators, and not if one of its ligands is their like. Any other bond to one counts as another species, and so as another step. Whether such a layer would form, or last at a process's temperature, isn't tested here. Each reactant and product is at its lowest found, in a cell of its own with the whole layer.", "the_layer_alone_in_rev-vdW-DF2": {"copies_by_their_bonds": {"N to 2 Mo": 3, "H to 1 Mo; N to 2 Mo": 2}}, "search": "The learned potential PET-MAD began 18 scans and 40 guesses with the bonds half made, tried tops in 112 further arrangements of the spectators, and refined the lowest. DFT tried 3 of its lowest paths, and a lower one may exist. Moves between sites, of the spectators too, are taken to be faster than the step.", "known_errors": ["Against 15 barriers of small molecules on Ru, Rh, Ir and NiAl, derived from measurements (three are those of functionals that match molecular beams, one of them RPBE), the mean absolute error was 0.41 eV (46% of the mean size) in rev-vdW-DF2, 0.50 (55%) in r²SCAN+rVV10, 0.35 (39%) in optB88-vdW and 0.16 (18%) in RPBE. On average rev-vdW-DF2 put the 7 from the gas 0.56 eV (77%) too low, the 5 splittings on the surface 0.29 eV (31%) too low and the 3 recombinations 0.28 eV (22%) too high. In rev-vdW-DF2, 29 differences between them of over 0.2 eV (0.87 on average) were 58% off, and 86% had the right sign. So rev-vdW-DF2 missed our pass mark (0.2 eV and 25%, with differences under 50% off and 85% right in sign). RPBE met it. Trends between faces are barely tested. No measured case had a halogen, a precursor or a large ligand, or was on Mo or a silicide.", "That check is of clean faces. Among spectators only two values were checked, water's binding among O on Ru and CO's barrier to burning among O on Rh (with 0.44 of a layer, against the measured 0.5), and the mean absolute error was 0.18 eV (20% of the mean size) in rev-vdW-DF2, 0.33 (37%) in r²SCAN+rVV10, 0.18 (21%) in optB88-vdW and 0.27 (30%) in RPBE. These are too few for a pass.", "A lower arrangement may exist. A fragment that is no step's reactant has seldom had such a start.", "Of 161 random states and tops on covered faces, a search twice as long from another seed found one lower by over 0.1 eV for 29 (18%), by 1.12 eV at most, and only a higher one for 25. It found one for 1 of the 2 that had none.", "In 14 random cases with no spin in the narrower cells, VASP's r²SCAN+rVV10 gave the saddles' heights over their two ends within 0.008 eV of this program's on average (1.0% of their mean size), and 0.04 eV at worst."], "outcome": "The top is a saddle that was converged on DFT's forces, with a negative curvature along its mode. DFT relaxations from its two sides gave the structures before and after it. Those could stop at 0.05 eV/Å, so either may be a shelf and no true minimum.", "top_above_the_reactants_eV": {"covered": {"rev-vdW-DF2": 0.38, "r²SCAN+rVV10": 0.41, "optB88-vdW": 0.38, "RPBE": 0.61, "range": "0.23 eV, 52% of their mean size (0.03 eV without RPBE)"}, "clean": {"rev-vdW-DF2": 0.37, "r²SCAN+rVV10": 0.37, "optB88-vdW": 0.4, "RPBE": 0.54}}, "top_above_the_free_molecule_eV": {"covered": {"rev-vdW-DF2": 0.13, "r²SCAN+rVV10": 0.07, "optB88-vdW": 0.09, "RPBE": 0.8, "range": "0.73 eV, 268% of their mean size (0.06 eV without RPBE)", "signs": "agree"}, "clean": {"rev-vdW-DF2": -0.31, "r²SCAN+rVV10": -0.43, "optB88-vdW": -0.28, "RPBE": 0.25}}, "top_above_the_products_eV": {"covered": {"rev-vdW-DF2": 1.87, "r²SCAN+rVV10": 2.13, "optB88-vdW": 1.84, "RPBE": 1.69, "range": "0.44 eV, 23% of their mean size (0.29 eV without RPBE)"}, "clean": {"rev-vdW-DF2": 1.81, "r²SCAN+rVV10": 1.95, "optB88-vdW": 1.86, "RPBE": 1.71}}, "reaction_energy_eV": {"covered": {"rev-vdW-DF2": -1.49, "r²SCAN+rVV10": -1.72, "optB88-vdW": -1.46, "RPBE": -1.07, "range": "0.65 eV, 45% of their mean size (0.26 eV without RPBE)", "signs": "agree"}, "clean": {"rev-vdW-DF2": -1.43, "r²SCAN+rVV10": -1.58, "optB88-vdW": -1.45, "RPBE": -1.17}}, "rise_of_the_top_from_the_clean_face_eV": {"rev-vdW-DF2": 0.44, "r²SCAN+rVV10": 0.5, "optB88-vdW": 0.37, "RPBE": 0.55, "range": "0.18 eV, 39% of their mean size (0.13 eV without RPBE)", "signs": "agree"}, "rates": {"about": "By transition-state theory, at kT/h over the highest in free energy of the top and the two sides, with no tunnelling, diffusion or count of equivalent paths. Where two fragments meet, a constant is per site, and is to be multiplied by both coverages. The adsorbate's atoms vibrate harmonically on a rigid slab, with imaginary modes and those under 50 cm⁻¹ raised to that, which understates the entropy of what is loosely bound. They leave out the layer's own vibrations and the entropy of its arrangements.", "°C": [200, 300, 400], "forward": {"rev-vdW-DF2_zero_point_change_to_the_top_eV": -0.17, "rev-vdW-DF2_prefactor_over_the_top_at_300_°C_per_s": "1.0e+12", "log10_rate_constant_per_s": {"rev-vdW-DF2": [9.8, 10.2, 10.5], "r²SCAN+rVV10": [9.5, 9.9, 10.2], "optB88-vdW": [9.8, 10.2, 10.5], "RPBE": [7.3, 8.1, 8.7], "range": [2.5, 2.1, 1.8], "range_without_RPBE": [0.3, 0.3, 0.3]}}, "backward": {"rev-vdW-DF2_zero_point_change_to_the_top_eV": -0.1, "rev-vdW-DF2_prefactor_over_the_top_at_300_°C_per_s": "6.1e+13", "log10_rate_constant_per_s": {"rev-vdW-DF2": [-5.2, -1.8, 0.6], "r²SCAN+rVV10": [-8.0, -4.1, -1.4], "optB88-vdW": [-4.9, -1.5, 0.9], "RPBE": [-3.3, -0.2, 2.0], "range": [4.7, 3.9, 3.4], "range_without_RPBE": [3.1, 2.6, 2.3]}}, "from_the_gas": {"about": "Of an ideal gas that is trapped at every collision, and then either leaves or takes this step, on 15 sites a nm². It assumes a free way to where the path begins, which may be a ready hole in the layer, so the real chance may be orders of magnitude lower.", "collisions_per_site_and_s_at_10_Pa": [19000.0, 17000.0, 16000.0], "log10_chance_per_collision_if_the_way_in_is_free": {"rev-vdW-DF2": [-2.8, -2.7, -2.6], "r²SCAN+rVV10": [-2.2, -2.2, -2.2], "optB88-vdW": [-2.4, -2.3, -2.3], "RPBE": [-10.0, -8.7, -7.7], "range": [7.8, 6.5, 5.5], "range_without_RPBE": [0.6, 0.5, 0.4]}}}, "in_rev-vdW-DF2": {"apart": {"H2O*": "it lies clear of the slab", "H*": "H to 3 Mo", "OH*": "O to 3 Mo"}, "along_the_path": {"before": {"eV_against_the_top_on_the_structures_mesh": -0.35, "parting_O1–H3_Å": 0.98, "bonded": "O to 1 Mo"}, "top": {"eV_against_the_top_on_the_structures_mesh": 0.0, "parting_O1–H3_Å": 1.3, "bonded": "O to 1 Mo; H to 1 Mo"}, "after": {"eV_against_the_top_on_the_structures_mesh": -1.7, "parting_O1–H3_Å": 2.77, "bonded": "O to 2 Mo; H to 3 Mo"}}, "at_the_top": {"bonds_to_the_slab_Å": {"O1–Mo(s)": [2.23], "H3–Mo(s)": [2.06]}, "own_bonds_Å": {"O1–H2": 0.98}, "bader_charge_e": -0.49, "bader_charges_e": {"O1": -1.07, "H2": 0.52, "H3": 0.07}, "work_function_eV": {"the_layer_alone": 3.08, "with_it": 3.14}, "wavenumbers_cm-1": "1254i 111 133 331 392 575 925 1134 3559", "to_the_nearest_spectators_Å": ["H2–H(l) 2.35", "H3–H(l) 2.78", "H2–H(l) 2.80"], "structure_Å": "O1 0.00 0.00 1.94; H2 0.43 0.80 2.30; H3 0.92 -0.46 1.14; Mo(s) -0.36 0.42 -0.22; H(l) 2.57 1.40 3.05; H(l) 1.86 -2.91 2.05; H(l) 1.72 3.25 1.87"}}, "notes": ["H2O* is bound differently on the clean face (O to 1 Mo), so the two faces' values are of unlike states.", "In RPBE the reactant lies above the free molecule at this structure, so barriers and rates from that state mean little there."], "doubts": ["The barrier to getting through the layer from the gas has no estimate here, and may be what limits this step."], "run_times": ["a search for a fragment's layers with the learned potential PET-MAD (136 atoms): 2,316 s on 16 vCPUs (AMD EPYC).", "anneals by molecular dynamics, and relaxations with a learned potential, and not DFT (109 atoms): 113 s on one shared H100.", "relaxations with a learned potential, and not DFT (109 atoms): 2 s on one shared H100.", "rev-vdW-DF2 relaxation of a slab in our DFT code, 5 runs (109 atoms): 74 to 183 s each on 16 vCPUs (AMD EPYC, Intel Xeon).", "rev-vdW-DF2 single point on a slab in our DFT code, with a search for lower electronic states, 4 runs (109 to 112 atoms): 26 to 434 s each on 16 vCPUs (AMD EPYC, Intel Xeon).", "a search for a fragment's poses with the learned potential PET-MAD (67 atoms): 46 s on 16 vCPUs (AMD EPYC).", "a search for a step's saddles with the learned potential PET-MAD, 2 runs (67 to 112 atoms): 572 to 2,507 s each on 16 vCPUs (AMD EPYC).", "a search for a fragment's poses among spectators with the learned potential PET-MAD (112 atoms): 835 s on 16 vCPUs (AMD EPYC).", "rev-vdW-DF2 search for a saddle and its ends in our DFT code, with the learned potential PET-MAD choosing the steps (112 atoms): 882 s on 16 vCPUs (AMD EPYC).", "r²SCAN+rVV10 single point on a slab in our DFT code, with a search for lower electronic states, 2 runs (109 to 112 atoms): 159 to 327 s each on 16 vCPUs (AMD EPYC, Intel Xeon).", "optB88-vdW single point on a slab in our DFT code, with a search for lower electronic states, 2 runs (109 to 112 atoms): 46 s each on 16 vCPUs (AMD EPYC).", "RPBE single point on a slab in our DFT code, with a search for lower electronic states, 2 runs (109 to 112 atoms): 37 to 58 s each on 16 vCPUs (AMD EPYC).", "rev-vdW-DF2 force constants of an adsorbate by finite differences in our DFT code (112 atoms): 455 s on 16 vCPUs (Intel Xeon)."]}